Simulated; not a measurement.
{"formula": "Ti6ON2", "space_group": "P-31m", "property": "electron–phonon coupling and superconductivity", "method": {"name": "Harmonic phonons and their coupling to the electrons by linear response in r²SCAN, without spin–orbit coupling, and then the isotropic Eliashberg equations, with an assumed μ* of 0.13, the conventional value (arXiv:cond-mat/9604124), which we take at the phonons' root mean square energy", "program": "dft", "known_error": "In our tests on 39 superconductors it gave 0.3 to 5.5 times the measured transition temperature, and typically 1.3 times, on 20 its λ was typically 1.5 times the value inferred from experiment, and a few metals that hardly superconduct, or don't, got transitions of up to 12 K."}, "notes": ["The mesh of phonons stands for a supercell 11 Å wide. The electrons' smearing of 0.4 eV, with which the phonons were calculated, can hide a weak charge-density wave. For the sums over the Fermi surface, the phonons and their coupling were interpolated onto a much denser mesh.", "Our own script gets the gap at 0 K, which is Δ and not 2Δ, from the isotropic transition by Mitrović's fit, the coherence length from that gap, and the penetration depth from λ and the plasma energy, as means over directions for a crystal without defects."], "caution": "Some of these results are doubtful; see the notes after them.", "structure": {"cell": {"a": 5.171, "c": 4.762}, "sites": [["Ti", "6k", 0.3373, 0, 0.2528], ["O", "1a", 0, 0, 0], ["N", "2c", "1/3", "2/3", 0]], "relaxed_in": "r²SCAN", "starting_structure": "a calculated one from the Alexandria database"}, "values": {"electron_phonon_coupling_lambda": 0.43, "lambda_by_the_element_that_moves": {"Ti": 0.35, "O": 0.02, "N": 0.05}, "three_lowest_branches_share_of_lambda_percent": 21, "most_strongly_coupled_share_of_the_zone_that_gives_half_of_lambda_percent": 40, "superconducting_temperature_K": 0.89, "superconducting_temperature_at_other_mu_star_K": {"0.10": 1.9, "0.16": 0.34}, "superconducting_temperature_anisotropic_K": 0.76, "superconducting_temperature_by_mcmillans_formula_K": 1.0, "superconducting_temperature_by_allen_and_dynes_formula_K": 1.1, "superconducting_gap_meV": 0.14, "london_penetration_depth_nm": 77, "coherence_length_nm": 290, "sommerfeld_coefficient_with_phonon_enhancement_mJ_per_K2_per_mol_of_formula_units": 18, "states_of_both_spins_at_fermi_level_per_eV_per_atom": 0.59, "plasma_energy_eV": 3.1, "root_mean_square_fermi_speed_1e6_m_per_s": 0.27, "coupling_weighted_logarithmic_mean_phonon_energy_meV": 30, "coupling_weighted_root_mean_square_phonon_energy_meV": 37, "lambda_times_mean_square_phonon_energy_meV2": 580, "phonon_energy_below_which_half_of_lambda_lies_meV": 30, "highest_phonon_energy_meV": 72}, "ground_state": {"method": "r²SCAN", "program": "dft", "energy_above_hull_meV_per_atom": 15, "magnetic_order": "none"}, "notes_on_the_results": {"notes": ["The density of states is averaged over much less than 0.1 eV, and a mean over that range differs from it.", "The anisotropic transition temperature is from equations that let the gap vary over the Fermi surface, and follow the density of states away from the Fermi level. At a quarter of that temperature, the middle 90% of the states at the Fermi level have gaps of 0.091 to 0.129 meV, a spread of 34% of their mean. With a transition under 1 K, that spread is unsure, and isn't among the values.", "With an eighth of the points on the mesh for the Fermi surface, λ comes out within 1%, and the transition within 0.1 K. The full mesh's density of states is within 3% of the converged one. The phonons' own mesh wasn't refined. At q = (0, 0, 0.5) and q = (0.5, 0, 0.5) in the reciprocal axes of the cell that is given, where a distortion would double the primitive cell, the phonons are merely interpolated, so an instability there could be missed."]}, "run_times": {"this_property": ["r²SCAN single point, 2 runs (9 atoms): 4 s (96 k-points) and 13 s (1,100 k-points) on 4 vCPUs.", "r²SCAN relaxation (9 atoms, 392 k-points, 4 steps): 42 s on 4 vCPUs (AMD EPYC 7R43).", "r²SCAN DFPT electron–phonon coupling with its ground state, Boltzmann resistivity and Eliashberg equations (9 atoms, 324 k-points, 12-point q-mesh, 6,144-point fine k- and q-mesh): 17 min on 60 vCPUs (Intel Xeon).", "Together these used 17 vCPU-hours."]}}